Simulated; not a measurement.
{"material": "amorphous Zn₃₉Ga₃₁In₁₆Sn₁₄ oxide", "family": "amorphous oxide semiconductors", "design": {"base": "Zn", "second": "In", "second_percent": 16, "third": "Sn", "third_percent": 14, "fourth": "Ga", "fourth_percent": 31}, "nominal_atomic_percent": {"Ga": 13.05, "In": 6.74, "O": 57.89, "Sn": 5.89, "Zn": 16.42}, "method": "One cell of this glass, which learned potentials quenched from the melt and DFT then relaxed. One cell's values scatter about the glass's. Springs kept the hot anions from pairing. So fast a quench leaves more disorder than a real glass has, and the composition may really crystallise or unmix. VASP then calculated the cells in r²SCAN+rVV10 at one k-point, without spin. A cell counts as relaxed if no force is over 0.15 eV/Å. A learned potential proposes how the ions follow a strain or a field, and directions in which it slides are pinned. That can leave one cell's modulus a fifth too high. The moduli are Voigt's averages, an upper bound. Neighbours are counted within 1.32 times the cation's usual distance to its three nearest anions, and their means are over the cations. The mean bond length averages each kind of bond's median. The formation energy is from the elements' crystals and molecules, whose runs had their own cutoff and k-meshes, with no correction. The electrons' responses are plain r²SCAN's. The spectrum is of independent electrons on a finer mesh, with the empty bands raised by HSE06's shift. Tauc's line is fitted where α is 30,000 to 200,000 per cm, and no gap is given where it ends well below the cells' lowest transitions. The index is at 633 nm, from ε∞ in a finite field, with that spectrum's dispersion.", "check_against_measurements": {"summary": "Against measurements on dense films and bulk glasses of oxides and oxynitrides, this method's mean error, and its root-mean-square error in a change, were: density 1% low and 5% (45 cases); Young's modulus 18% low and 21% (29 cases); index 1% high and 3% (34 cases); dielectric constant κ 3% low and 37% (76 cases); Tauc gap 13% low and 23% (31 cases, and 1 with no value). Over amorphous materials of all sorts, they were 1% high and 2% for 50 bond lengths, and 1% high and 13% for 53 coordination numbers. No formation energy or thermal conductivity was compared.", "properties": {"density": {"bar": "met", "least_change_taken_as_resolved": "12%"}, "Young's modulus": {"bar": "missed, with an error in a change of 21% (23% among films), against a bar of 11% and 64% for predicting no change", "least_change_taken_as_resolved": "26%"}, "refractive index": {"bar": "missed, with an error in a change of 4.1% among films, against a bar of 3.5% and 19% for predicting no change", "least_change_taken_as_resolved": "7%"}, "dielectric constant κ": {"bar": "missed, with an error in a change of 37% (45% among films), against a bar of 15% and 90% for predicting no change", "least_change_taken_as_resolved": "57%"}, "mean bond length": {"bar": "missed, with an error in a change of 2.7% among films, against a bar of 2% and 22% for predicting no change", "least_change_taken_as_resolved": "4%"}, "mean coordination number": {"bar": "missed, with an error in a change of 13% (15% among films), against a bar of 10% and 69% for predicting no change", "least_change_taken_as_resolved": "17%"}}}, "atoms_in_the_cell": {"Ga": 13, "In": 7, "O": 58, "Sn": 6, "Zn": 16}, "density_g_per_cm3": 6.022, "youngs_modulus_gpa": 104.801, "mean_coordination": 4.738, "mean_bond_length_angstrom": 2.002, "formation_energy_ev_per_atom": -1.771, "bulk_modulus_gpa": 108.222, "shear_modulus_gpa": 39.146, "failures": [], "structure_from_the_learned_potential": {"cubic_cell_side_angstrom": 10.687, "positions_angstrom": {"Ga": [[8.105, 1.804, 1.965], [4.853, 8.568, 4.316], [10.365, 9.278, 9.183], [5.366, 8.72, 0.888], [9.507, 4.978, 2.319], [6.517, 5.966, 5.127], [0.551, 3.672, 7.429], [1.236, 4.341, 4.307], [1.131, 8.143, 0.61], [8.138, 8.858, 7.147], [1.968, 1.843, 2.244], [7.692, 7.219, 9.744], [10.453, 7.419, 3.348]], "In": [[5.199, 2.474, 1.015], [2.635, 3.21, 9.787], [10.486, 1.427, 10.29], [2.695, 1.386, 6.5], [9.651, 6.169, 5.942], [1.834, 6.723, 8.33], [6.88, 0.354, 9.413]], "O": [[9.319, 0.762, 1.159], [3.261, 4.709, 0.532], [4.974, 8.399, 6.185], [0.126, 7.747, 5.133], [3.372, 10.301, 7.741], [1.039, 0.135, 5.888], [8.517, 5.716, 10.451], [8.925, 6.707, 2.454], [8.051, 4.92, 5.291], [2.823, 5.019, 3.665], [4.117, 0.503, 5.259], [3.782, 2.136, 2.623], [6.396, 1.779, 2.71], [4.955, 6.938, 1.047], [7.147, 3.712, 8.201], [1.354, 2.392, 0.623], [8.337, 3.623, 2.362], [2.752, 9.025, 0.536], [8.846, 10.214, 6.16], [9.598, 3.25, 9.757], [9.274, 0.196, 8.913], [9.336, 9.029, 3.198], [7.058, 1.879, 0.098], [4.792, 9.485, 2.558], [1.643, 2.254, 8.059], [10.237, 9.022, 0.375], [6.176, 7.309, 3.838], [1.456, 4.563, 6.093], [10.46, 5.369, 3.952], [6.225, 6.508, 8.987], [0.758, 8.552, 7.757], [6.004, 4.405, 0.579], [5.242, 5.467, 6.387], [5.76, 4.659, 3.757], [0.289, 4.907, 1.234], [0.666, 6.915, 10.012], [8.921, 8.074, 8.626], [9.863, 5.051, 7.656], [6.89, 2.502, 5.709], [6.386, 10.059, 4.771], [4.34, 4.06, 8.754], [1.357, 4.68, 8.91], [3.699, 7.009, 9.093], [8.978, 1.239, 3.757], [5.591, 1.307, 7.847], [7.926, 7.478, 5.916], [1.156, 2.61, 3.764], [7.201, 8.547, 0.335], [5.102, 9.965, 10.252], [2.599, 7.046, 6.466], [1.147, 10.595, 9.578], [1.417, 0.124, 2.575], [3.801, 1.567, 10.382], [1.313, 7.418, 2.296], [2.953, 8.742, 4.347], [6.642, 9.542, 7.969], [10.042, 2.47, 6.481], [3.883, 3.171, 5.932]], "Sn": [[5.495, 3.309, 7.212], [1.678, 8.794, 5.935], [5.219, 10.32, 6.721], [10.353, 5.105, 9.987], [3.165, 10.435, 9.775], [4.743, 5.613, 10.122]], "Zn": [[5.102, 0.611, 3.558], [4.166, 3.534, 3.954], [3.312, 5.338, 5.82], [5.838, 5.772, 2.241], [7.788, 8.698, 4.319], [2.124, 5.538, 1.828], [4.966, 7.123, 7.589], [7.607, 3.811, 10.07], [10.124, 0.595, 7.177], [10.211, 10.64, 2.653], [8.719, 8.4, 1.426], [8.414, 3.548, 6.814], [2.705, 9.396, 2.542], [10.586, 1.559, 4.759], [7.721, 0.814, 5.192], [7.279, 3.426, 4.03]]}}, "structure_relaxed_by_dft": {"cubic_cell_side_angstrom": 10.663, "positions_angstrom": {"Ga": [[8.079, 1.799, 1.932], [4.857, 8.552, 4.301], [10.338, 9.237, 9.167], [5.333, 8.711, 0.872], [9.465, 4.984, 2.283], [6.533, 5.945, 5.133], [0.545, 3.664, 7.423], [1.233, 4.344, 4.295], [1.135, 8.12, 0.604], [8.123, 8.823, 7.116], [1.965, 1.838, 2.247], [7.671, 7.2, 9.728], [10.423, 7.399, 3.346]], "In": [[5.183, 2.487, 1.01], [2.616, 3.199, 9.777], [10.457, 1.416, 10.253], [2.671, 1.397, 6.452], [9.657, 6.141, 5.942], [1.836, 6.697, 8.301], [6.885, 0.333, 9.399]], "O": [[9.272, 0.726, 1.122], [3.255, 4.689, 0.547], [4.976, 8.378, 6.175], [0.135, 7.732, 5.136], [3.349, 10.269, 7.7], [1.027, 0.141, 5.863], [8.493, 5.702, 10.465], [8.853, 6.704, 2.459], [8.074, 4.879, 5.28], [2.835, 5.025, 3.679], [4.113, 0.518, 5.243], [3.777, 2.135, 2.62], [6.377, 1.78, 2.703], [4.956, 6.924, 1.053], [7.131, 3.7, 8.188], [1.318, 2.396, 0.638], [8.304, 3.619, 2.322], [2.762, 8.996, 0.522], [8.838, 10.182, 6.126], [9.581, 3.237, 9.727], [9.236, 0.185, 8.885], [9.316, 9.017, 3.201], [7.031, 1.872, 0.092], [4.787, 9.478, 2.544], [1.63, 2.232, 8.041], [10.206, 8.996, 0.388], [6.173, 7.282, 3.815], [1.4, 4.615, 6.087], [10.432, 5.373, 3.918], [6.211, 6.476, 8.966], [0.763, 8.531, 7.737], [6.001, 4.406, 0.592], [5.246, 5.438, 6.39], [5.769, 4.643, 3.757], [0.294, 4.919, 1.218], [0.646, 6.915, 9.967], [8.907, 8.031, 8.598], [9.83, 5.054, 7.685], [6.851, 2.483, 5.698], [6.369, 10.027, 4.758], [4.327, 4.042, 8.757], [1.368, 4.669, 8.899], [3.684, 7.003, 9.093], [8.952, 1.257, 3.727], [5.567, 1.304, 7.849], [7.908, 7.43, 5.892], [1.191, 2.592, 3.801], [7.179, 8.565, 0.312], [5.09, 9.954, 10.199], [2.63, 7.042, 6.457], [1.14, 10.559, 9.561], [1.415, 0.114, 2.571], [3.765, 1.559, 10.391], [1.322, 7.408, 2.299], [2.953, 8.719, 4.34], [6.633, 9.518, 7.943], [10.018, 2.46, 6.468], [3.843, 3.184, 5.927]], "Sn": [[5.471, 3.301, 7.205], [1.688, 8.783, 5.929], [5.207, 10.3, 6.708], [10.321, 5.102, 9.949], [3.154, 10.41, 9.736], [4.729, 5.603, 10.113]], "Zn": [[5.078, 0.621, 3.54], [4.179, 3.528, 3.953], [3.316, 5.338, 5.798], [5.89, 5.775, 2.244], [7.763, 8.659, 4.294], [2.134, 5.536, 1.839], [4.952, 7.112, 7.58], [7.59, 3.797, 10.052], [10.117, 0.581, 7.164], [10.186, 10.611, 2.618], [8.676, 8.398, 1.431], [8.388, 3.521, 6.796], [2.697, 9.353, 2.537], [10.545, 1.55, 4.742], [7.702, 0.805, 5.166], [7.278, 3.396, 4.013]]}}, "run_times": ["melt and quench on the learned potential PET-MAD-S 1.6 (with VASP's single points, to correct its pressure), 6 runs (100 to 102 atoms): 3,346 to 6,128 s each on 16 vCPUs (AMD EPYC).", "r²SCAN+rVV10 relaxation in VASP, 6 runs (100 to 102 atoms): 1,095 to 5,701 s each on 16 vCPUs (AMD EPYC, Intel Xeon).", "r²SCAN response to a field in VASP, 4 runs (100 to 102 atoms): 1,416 to 3,555 s each on 16 vCPUs (AMD EPYC, Intel Xeon).", "r²SCAN+rVV10 force constants in VASP, 4 runs (100 to 102 atoms): 1,427 to 2,233 s each on 16 vCPUs (AMD EPYC, Intel Xeon).", "r²SCAN+rVV10 elastic constants in VASP, 6 runs (100 to 102 atoms): 2,504 to 3,400 s each on 16 vCPUs (AMD EPYC, Intel Xeon).", "HSE06 levels in VASP, 4 runs (100 to 102 atoms): 384 to 2,003 s each on 16 vCPUs (AMD EPYC).", "r²SCAN optical spectrum in VASP, 4 runs (100 to 102 atoms): 1,810 to 2,023 s each on 16 vCPUs (AMD EPYC, Intel Xeon)."]}